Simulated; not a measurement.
{"formula": "Ba5OSe4", "space_group": "I4", "property": "spontaneous polarisation and its reversal", "method": {"name": "r²SCAN+rVV10, by the Berry phase along a path from a relaxed non-polar structure, at 0 K", "program": "The DFT code, with our own scripts for that structure, the path, the branch and the barrier", "known_error": "In our tests on 22 ferroelectric phases, the polarisation at 0 K was typically 28% from the one measured at finite temperature and usually too high, by half or more in all five with barriers under 5 meV per atom. At worst it was 6.6 times the measured one in SrBi₂Ta₂O₉ and 3.5 times in Sn₂P₂S₆, or 1.9 and 2.3 times other published values, which we took up only after seeing those misses. No measurement tests the barrier or the field."}, "notes": ["The polarisation is the change from the reference, a non-polar structure halfway to the reversed crystal, on the one branch that the Berry phase follows over 5 points of a path from there to the crystal, which are interpolated and not relaxed. It is the charge that this route carries, and one that moves other atoms, or turns whole molecules, can give another size or the opposite sign.", "The reference was relaxed with its symmetry held, and is given with its own axes, origin and order of sites.", "The shifts of the crystal's sites run from the reference to the crystal, and are measured from the mean of the O atoms.", "The reference is the top of the path. Another route could be easier.", "The ideal field comes from the path's steepest slope of the energy against the polarisation, with the whole crystal turning over at once. Real crystals switch at far lower fields, by moving the walls between domains, if they don't break down first.", "References were sought only in the crystal's primitive cell. An antipolar order that needs a larger cell wasn't tried, and could lie far lower, even below the crystal.", "The remaining notes are on the crystal's structure and ground state.", "The gap in r²SCAN+rVV10 is typically 20 to 30% too narrow, by our tests."], "caution": "Some of these results are doubtful; see the notes after them.", "structure": {"cell": {"a": 10.071, "c": 6.557}, "sites": [["Ba", "2a", 0, 0, 0], ["Ba", "8c", 0.0894, 0.2741, 0.4414], ["O", "2a", 0, 0, 0.3828], ["Se", "8c", 0.093, 0.3008, 0.9374]], "relaxed_in": "r²SCAN+rVV10", "starting_structure": "a calculated one from the Alexandria database"}, "values": {"spontaneous_polarisation_μC_per_cm2": 9.8, "switching_barrier_upper_bound_meV_per_atom": 16.9, "polar_well_depth_upper_bound_meV_per_atom": 16.9, "ideal_switching_field_upper_bound_MV_per_cm": 12.8, "its_components_along_the_axes_μC_per_cm2": {"c": 9.8}, "quanta_between_branches_μC_per_cm2": {"c": 31.6}, "shifts_along_the_polarisation_Å": {"Ba1": 0.77, "Ba2": 0.38, "O": 0.0, "Se": 0.36}, "reference_band_gap_eV": 2.21, "reference_energy_above_the_crystal_meV_per_atom": 16.9, "reference_structure": {"space_group": "I4/m", "cell": {"a": 10.071, "c": 6.485}, "sites": [["Ba", "2a", 0, 0, 0], ["Ba", "8h", 0.2295, 0.4123, 0], ["O", "2b", 0, 0, 0.5], ["Se", "8h", 0.0924, 0.6997, 0]]}}, "ground_state": {"method": "r²SCAN+rVV10", "program": "dft", "energy_above_hull_meV_per_atom": 85, "magnetic_order": "none"}, "notes_on_the_results": {"notes": ["The path has a gap at every point that was calculated.", "The search went on to far references, which take a large shear, or a shift of over 1.2 Å for some atom or 0.56 Å as a root mean square. Their paths' values are printed only for comparison, since a real crystal may well not switch by so long a route.", "A far one, in space group I4/mmm, lies 200 meV per atom above the crystal. Its unrelaxed path's barrier is 200 meV per atom, and it carries 9.8 μC/cm².", "A far one, in space group P-1, lies 320 meV per atom above the crystal. Its unrelaxed path's barrier is 320 meV per atom, and it carries 21.8 μC/cm²."]}, "run_times": {"this_property": ["r²SCAN+rVV10 relaxation, 3 runs (10 atoms, 32 k-points): from 16 s (4 steps) to 18 s (6 steps) on 4 vCPUs (AMD EPYC), summing to 50 s.", "r²SCAN+rVV10 relaxation, 4 runs (10 atoms): from 8 s (108 k-points, 2 steps) to 16 s (36 k-points, 9 steps) on 16 vCPUs (AMD EPYC), summing to 52 s.", "r²SCAN+rVV10 single point (10 atoms, 160 k-points): 16 s on 4 vCPUs (AMD EPYC).", "r²SCAN+rVV10 single point with band energies, 7 runs (10 atoms): from 9 s (32 k-points, bands at 9 k-points) to 19 s (32 k-points, bands at 37 k-points) on 4 vCPUs (AMD EPYC), summing to 94 s.", "r²SCAN+rVV10 single point with band energies (10 atoms, 36 k-points, bands at 124 k-points): 15 s on 16 vCPUs (AMD EPYC).", "r²SCAN+rVV10 single point with Berry-phase polarisation, 14 runs (10 atoms, 5×5×5 k-mesh): 15 to 20 s each on 4 vCPUs (AMD EPYC), summing to 4.3 min.", "r²SCAN+rVV10 single point with Berry-phase polarisation, 9 runs (10 atoms, 5×5×5 k-mesh): 14 to 30 s each on 16 vCPUs (AMD EPYC), summing to 2.7 min.", "The learned potential PET-OMat, screening of polarisation-switching paths (10 atoms, 2 paths): 15 s on 4 vCPUs (AMD EPYC).", "Together these used 90 vCPU-minutes."]}}